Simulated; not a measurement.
{"formula": "BaAuSn2", "space_group": "Cmcm", "property": "electric field gradients and quadrupole couplings", "method": {"name": "r²SCAN", "program": "dft", "known_error": "These runs use's own PAW data, which differ from the ground state's."}, "notes": ["The gradients are for atoms at rest. Vzz is the tensor's principal value of largest size. A coupling is the size of eQVzz/h, for the isotope's tabulated quadrupole moment Q (Stone, IAEA, INDC(NDS)-0833, 2021). A site's number counts its element's sites in the structure's order.", "Spin–orbit coupling is left out, which can move the gradients at and beside Au and Sn. In our tests it moved some heavy elements' by next to nothing, and Bi's in Bi₂Se₃ by over half."], "caution": "Some of these results are doubtful; see the notes after them.", "structure": {"cell": {"a": 4.932, "b": 19.897, "c": 4.797}, "sites": [["Ba", "4c", 0, 0.1085, 0.25], ["Au", "4c", 0, 0.3224, 0.25], ["Sn", "4c", 0, 0.4599, 0.25], ["Sn", "4c", 0, 0.7503, 0.25]], "relaxed_in": "r²SCAN", "starting_structure": "a calculated one from the Alexandria database"}, "values": {"sites": {"Ba": {"Vzz_1e21_V_per_m2": -3.08, "asymmetry": 0.98, "isotope": "137Ba", "quadrupole_coupling_size_MHz": 17.6, "highest_NQR_line_MHz": 10.1}, "Au": {"Vzz_1e21_V_per_m2": 3.67, "asymmetry": 0.96, "Vzz_axis": "along a", "isotope": "197Au", "quadrupole_coupling_size_MHz": 48.5, "highest_NQR_line_MHz": 27.7}, "Sn1": {"Vzz_1e21_V_per_m2": 9.91, "asymmetry": 0.73}, "Sn2": {"Vzz_1e21_V_per_m2": -16.3, "asymmetry": 0.36}}}, "ground_state": {"method": "r²SCAN", "program": "dft", "energy_above_hull_meV_per_atom": 0, "magnetic_order": "none"}, "notes_on_the_results": {"notes": ["At Au, a coarser mesh of k-points changes the gradient by 10%.", "By Löwdin's projections in the DFT code, Au's d orbitals hold 9.62 electrons, and dxy + dx²−y² − (dxz + dyz)/2 − dz² is +0.01, with z along the axis of Vzz. These counts move charge from anions to cations, so they compare only between sites with like neighbours, and to about 0.03 electron. A positive imbalance makes Vzz more positive, but uneven p orbitals, which aren't counted, often outweigh it.", "The gradient at Au is less sure than the known error says. Those of linear gold(I) were 11 to 38% too small, and those of square-planar gold(III) up to 1.9 mm/s off, most of all where the measured one is near zero.", "At Ba, Sn1 and Sn2, a coarser mesh of k-points may change the gradient by up to a quarter, or by 0.04 × 10²¹ V/m² where it is small.", "Where the asymmetry is near 1, Vzz's sign and axis say little."]}, "run_times": {"this_property": ["r²SCAN single point with electric field gradients (8 atoms, 1,728 k-points): 77 s on 4 vCPUs (Intel Xeon).", "r²SCAN single point with electric field gradients on a coarser k-mesh as a check (8 atoms, 800 k-points): 30 s on 4 vCPUs (Intel Xeon).", "r²SCAN single point (8 atoms, 384 k-points): 30 s on 4 vCPUs (AMD EPYC).", "Together these used 9.1 vCPU-minutes."]}}